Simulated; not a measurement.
{"formula": "Sc2MgPt4Ga", "space_group": "R-3m", "property": "electric field gradients and quadrupole couplings", "method": {"name": "r²SCAN", "program": "dft", "known_error": "These runs use's own PAW data, which differ from the ground state's."}, "notes": ["The gradients are for atoms at rest. Vzz is the tensor's principal value of largest size. A coupling is the size of eQVzz/h, for the isotope's tabulated quadrupole moment Q (Stone, IAEA, INDC(NDS)-0833, 2021). A site's number counts its element's sites in the structure's order.", "Spin–orbit coupling is left out, which can move the gradients at and beside Pt. In our tests it moved some heavy elements' by next to nothing, and Bi's in Bi₂Se₃ by over half."], "caution": "Some of these results are doubtful; see the notes after them.", "values": {"sites": {"Sc": {"Vzz_1e21_V_per_m2": 0.2, "asymmetry": 0.0, "isotope": "45Sc", "quadrupole_coupling_size_MHz": 1.04, "highest_NQR_line_MHz": 0.224}, "Mg": {"Vzz_1e21_V_per_m2": -0.02}, "Pt1": {"Vzz_1e21_V_per_m2": 2.99, "asymmetry": 0.0, "Vzz_axis": "along c (along its bonds to Mg and Sc)"}, "Pt2": {"Vzz_1e21_V_per_m2": -3.27, "asymmetry": 0.0, "Vzz_axis": "along c (along its bonds to Ga and Sc)"}, "Ga": {"Vzz_1e21_V_per_m2": -0.34, "asymmetry": 0.0, "isotope": "69Ga", "quadrupole_coupling_size_MHz": 1.39, "highest_NQR_line_MHz": 0.697}}}, "structure": {"cell": {"a": 4.524, "c": 22.153}, "sites": [["Sc", "6c", 0, 0, 0.2495], ["Mg", "3a", 0, 0, 0], ["Pt", "6c", 0, 0, 0.1259], ["Pt", "6c", 0, 0, 0.3766], ["Ga", "3b", 0, 0, 0.5]], "relaxed_in": "r²SCAN", "starting_structure": "a calculated one from the Alexandria database"}, "ground_state": {"method": "r²SCAN", "program": "dft", "energy_above_hull_meV_per_atom": 57, "magnetic_order": "none"}, "notes_on_the_results": {"notes": ["By Löwdin's projections in the DFT code, Pt1's d orbitals hold 9.09 electrons, and dxy + dx²−y² − (dxz + dyz)/2 − dz² is −0.04, with z along the axis of Vzz; Pt2's d orbitals hold 9.16 electrons, and dxy + dx²−y² − (dxz + dyz)/2 − dz² is +0.04, with z along the axis of Vzz. These counts move charge from anions to cations, so they compare only between sites with like neighbours, and to about 0.03 electron. A positive imbalance makes Vzz more positive, but uneven p orbitals, which aren't counted, often outweigh it.", "The gradient at Pt1 and Pt2 is what is left of large parts that cancel.", "At Sc, Mg and Ga, a coarser mesh of k-points may change the gradient by up to a quarter, or by 0.04 × 10²¹ V/m² where it is small.", "We haven't compared a gradient at Pt1 and Pt2 with measurement, so the known error doesn't cover it.", "At Mg the asymmetry comes out as 0.00, and 25Mg's coupling and highest NQR line as 0.117 and 0.035 MHz. Only Vzz is given as a value, and it shows only that the gradient is near zero, since in a metal so small a one may be mostly the k-mesh's noise."]}, "run_times": {"this_property": ["r²SCAN single point with electric field gradients (8 atoms, 2,916 k-points): 1.8 min on 4 vCPUs (Intel Xeon).", "r²SCAN single point with electric field gradients on a coarser k-mesh as a check (8 atoms, 1,372 k-points): 44 s on 4 vCPUs (Intel Xeon).", "r²SCAN single point (8 atoms, 864 k-points): 24 s on 4 vCPUs (AMD EPYC).", "Together these used 12 vCPU-minutes."]}}